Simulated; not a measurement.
{"material": "Pm-3m TaIr₃(110) on I4/mmm MoSi₂(001)", "family": "joints between two conductors", "design": {"substrate": "MoSi2", "film": "TaIr3", "fit": 1}, "method": "One abrupt interface between two stoichiometric slabs in vacuum, at 0 K, with the film strained to the substrate. Indices are on the axes of each space group's standard setting. Each crystal was relaxed beforehand in r²SCAN+rVV10 in VASP. The learned potential PET-MAD ranked its faces and endings, and with D3 chose the arrangement, and but for magnetic metals and some other magnets set the film's thinning and inner displacements and each slab's far face, which DFT holds as they are. r²SCAN+rVV10 in our DFT code (PAW, 480 eV, dipole correction) relaxed up to 6 Å on each side of the interface, and the same atoms of each slab alone, for up to three pairs of endings. The values are those of the pair with the highest work of separation less the cost of its two cuts, which is the potential's less what the bare slabs gain in DFT.", "check_against_measurements": {"summary": "The works were compared with published values for 30 pairs. The 6 pairs of solid elements, whose values rest on estimated surface energies, were 0.27 J/m² off (root mean square), but the 24 of a metal on a carbide, nitride or boride, mostly measured as liquid drops and then raised by 28% (the median by which the solid metals' calculated surface energies exceed their liquids' measured surface tensions), were 1.3 J/m² too high on average, and their differences hardly beat predicting none (1.15 against 1.26 J/m²). The work functions of 41 faces, nearly all of elements, were 0.31 eV off, and 0.11 eV too low on average. Works between other compounds, and the distance, are unchecked. About a fifth of the library was added after this comparison: most of its magnets, ordered alloys and semimetals, every crystal of over 24 atoms, and those with Pr, Nd or a noble gas.", "properties": {"work of separation": {"bar": "missed, with an error in a change of 1.18 J/m², against a bar of 0.45 and 1.44 for predicting no change", "least_change_taken_as_resolved": "1.45 J/m²"}, "contact potential": {"bar": "missed, with an error in a change of 0.41 eV, against a bar of 0.30 and 0.82 for predicting no change", "least_change_taken_as_resolved": "0.45 eV"}}}, "warnings": ["Nothing tests how far the two crystals would react in time, or whether this interface could be grown. Other faces, endings or oxygen contents can give very different values."], "substrate": {"formula": "MoSi2", "space_group": "I4/mmm", "lattice_lengths_A": [3.198, 3.198, 7.817], "face": "(001)", "cells_in_the_ending": 1, "outer_planes_before_relaxing": "Si, Mo at 1.3 Å, Si at 2.6 Å", "on_the_relaxed_bare_face": "each element's outermost atom lies at a depth of 0.0 Å for Si and 1.2 Å for Mo", "bare_work_function_eV": 4.58}, "film": {"formula": "TaIr3", "space_group": "Pm-3m", "lattice_lengths_A": [3.886, 3.886, 3.886], "face": "(110)", "cells_in_the_ending": 1, "outer_planes_before_relaxing": "Ir₂, TaIr at 1.4 Å, Ir₂ at 2.7 Å", "on_the_relaxed_bare_face": "each element's outermost atom lies at a depth of 0.0 Å for Ir and 1.2 Å for Ta", "note": "The lattice lengths are the unstrained crystal's, and the bare levels the strained film's.", "bare_work_function_eV": 4.71}, "fit": "3 cells of TaIr₃(110) on 6 of MoSi₂(001), with [1-11] along [100], in 61.4 Å² and 114 atoms; the film is strained by +0.8% and −5.0% in the plane and +1.3% along its normal", "values": {"work_of_separation_J_per_m2": 5.08, "shortest_distance_across_A": 2.19, "contact_potential_eV": 0.14}, "standard_errors": {}, "definitions": {"work_of_separation_J_per_m2": "The energy to part the interface into two relaxed slabs, with the film still strained.", "shortest_distance_across_A": "The shortest distance between an atom of the substrate and one of the film.", "contact_potential_eV": "The film's work function less the substrate's, on the bare faces that join."}, "search": ["the learned potential PET-MAD, with D3's dispersion, relaxed 32 placings of 2 pairs of endings, and has a work of separation of 5.02 J/m² for this one", "MoSi₂ ends, before relaxing and in one cell of its face, in Si, Mo at 1.3 Å, Si at 2.6 Å", "TaIr₃ ends, before relaxing and in one cell of its face, in Ir₂, TaIr at 1.4 Å, Ir₂ at 2.7 Å"], "other_endings": ["in the same DFT with TaIr₃ ending in TaIr, Ir₂ at 1.4 Å, TaIr at 2.7 Å, which ranks 0.91 J/m² behind: contact potential −0.49 eV and work of separation 4.14 J/m², with a bare work function of 4.09 eV for TaIr₃ and Ir–Si nearest across (its joined cell's furthest atom, of Si, moved 1.05 Å)"], "bonding": "shortest distance across 2.19 Å (Ir–Si, the film's atom first); contacts within 1.17 times their covalent radii and 0.7 Å of both atoms' shortest: Ir–Si 22.8 per nm² at 2.19–2.73 Å, Ta–Si 1.6 per nm² at 2.83 Å, Ir–Mo 3.3 per nm² at 2.99–3.00 Å", "structure": {"cell_A": [[6.396, 0.0, 0.0], [0.0, 9.594, 0.0], [0.0, 0.0, 38.4]], "symbols": "Si Mo Si Si Mo Si Si Mo Si Si Mo Si Si Mo Si Si Mo Si Si Mo Si Si Mo Si Si Mo Si Si Mo Si Si Mo Si Si Mo Si Si Mo Si Si Mo Si Si Mo Si Si Mo Si Si Mo Si Si Mo Si Ta Ir Ir Ir Ta Ir Ir Ir Ta Ir Ir Ir Ta Ir Ir Ir Ta Ir Ir Ir Ta Ir Ir Ir Ta Ir Ir Ir Ta Ir Ir Ir Ta Ir Ir Ir Ta Ir Ir Ir Ta Ir Ir Ir Ta Ir Ir Ir Ta Ir Ir Ir Ta Ir Ir Ir Ta Ir Ir Ir", "substrate_atoms": 54, "positions_from_the_learned_potential_A": [[1.6, 1.6, 7.06], [6.4, 9.59, 8.3], [1.6, 1.6, 9.56], [3.2, 3.2, 10.86], [1.6, 1.6, 12.13], [0.02, 0.01, 13.45], [1.63, 1.59, 14.79], [0.02, 0.05, 16.04], [1.76, 2.02, 17.59], [1.6, 4.79, 7.06], [6.4, 3.2, 8.3], [1.6, 4.8, 9.56], [3.2, 6.4, 10.86], [1.6, 4.8, 12.13], [6.39, 3.18, 13.43], [1.6, 4.8, 14.64], [6.37, 3.16, 15.98], [1.56, 4.78, 17.0], [1.6, 7.99, 7.06], [6.4, 6.39, 8.3], [1.6, 7.99, 9.56], [3.2, 0.0, 10.86], [1.6, 7.99, 12.13], [6.39, 6.41, 13.41], [1.58, 8.01, 14.79], [0.0, 6.38, 15.91], [1.48, 7.63, 17.57], [4.8, 1.6, 7.06], [3.2, 9.59, 8.3], [4.8, 1.6, 9.56], [6.4, 3.2, 10.86], [4.8, 1.6, 12.13], [3.18, 9.59, 13.45], [4.78, 1.55, 14.75], [3.18, 9.55, 16.07], [4.5, 1.64, 17.23], [4.8, 4.79, 7.06], [3.2, 3.2, 8.3], [4.8, 4.8, 9.56], [6.4, 6.4, 10.86], [4.8, 4.8, 12.13], [3.2, 3.19, 13.41], [4.8, 4.8, 14.74], [3.19, 3.23, 15.91], [4.89, 4.8, 17.39], [4.8, 7.99, 7.06], [3.2, 6.39, 8.3], [4.8, 7.99, 9.56], [6.4, 0.0, 10.86], [4.8, 7.99, 12.13], [3.21, 6.41, 13.44], [4.81, 8.04, 14.74], [3.22, 6.42, 16.0], [5.06, 8.01, 17.19], [3.76, 0.86, 31.33], [1.63, 2.46, 31.34], [5.88, 1.66, 30.11], [3.77, 3.25, 30.11], [1.63, 2.46, 28.67], [3.76, 0.86, 28.69], [3.76, 3.26, 27.27], [5.89, 1.66, 27.27], [3.76, 0.86, 25.88], [1.63, 2.46, 25.88], [5.89, 1.66, 24.49], [3.76, 3.26, 24.49], [1.63, 2.44, 23.09], [3.76, 0.86, 23.06], [3.77, 3.25, 21.72], [5.89, 1.66, 21.66], [3.76, 0.83, 20.18], [1.66, 2.48, 20.36], [5.99, 1.7, 18.89], [3.73, 3.31, 18.89], [5.89, 4.06, 31.33], [3.76, 5.65, 31.34], [1.62, 4.86, 30.11], [5.9, 6.45, 30.11], [3.76, 5.66, 28.67], [5.89, 4.06, 28.69], [5.9, 6.46, 27.27], [1.63, 4.86, 27.27], [5.89, 4.06, 25.88], [3.76, 5.66, 25.88], [1.63, 4.86, 24.49], [5.89, 6.46, 24.49], [3.77, 5.66, 23.1], [5.89, 4.05, 23.1], [5.89, 6.46, 21.73], [1.64, 4.85, 21.84], [5.88, 4.05, 20.29], [3.78, 5.66, 20.39], [1.65, 4.88, 19.2], [5.92, 6.49, 18.88], [1.63, 7.25, 31.33], [5.9, 8.85, 31.34], [3.75, 8.06, 30.11], [1.64, 0.05, 30.11], [5.89, 8.85, 28.67], [1.63, 7.26, 28.69], [1.63, 0.06, 27.27], [3.76, 8.06, 27.27], [1.63, 7.26, 25.88], [5.89, 8.86, 25.88], [3.76, 8.06, 24.49], [1.63, 0.06, 24.49], [5.9, 8.87, 23.04], [1.63, 7.27, 23.12], [1.63, 0.07, 21.65], [3.76, 8.07, 21.69], [1.58, 7.23, 20.41], [5.87, 8.88, 20.25], [3.62, 7.91, 18.91], [1.61, 0.05, 18.82]], "relaxed_positions_A": [[1.6, 1.6, 7.06], [6.4, 9.59, 8.3], [1.6, 1.6, 9.56], [3.2, 3.2, 10.86], [1.6, 1.6, 12.13], [0.01, 0.0, 13.46], [1.63, 1.6, 14.81], [0.02, 0.04, 16.07], [1.79, 2.08, 17.72], [1.6, 4.79, 7.06], [6.4, 3.2, 8.3], [1.6, 4.8, 9.56], [3.2, 6.4, 10.86], [1.6, 4.8, 12.13], [6.38, 3.18, 13.45], [1.6, 4.8, 14.67], [6.37, 3.15, 16.01], [1.55, 4.75, 17.03], [1.6, 7.99, 7.06], [6.4, 6.39, 8.3], [1.6, 7.99, 9.56], [3.2, 0.0, 10.86], [1.6, 7.99, 12.13], [6.39, 6.4, 13.42], [1.59, 8.0, 14.81], [-0.01, 6.39, 15.97], [1.49, 7.59, 17.65], [4.8, 1.6, 7.06], [3.2, 9.59, 8.3], [4.8, 1.6, 9.56], [6.4, 3.2, 10.86], [4.8, 1.6, 12.13], [3.18, 9.59, 13.46], [4.77, 1.55, 14.77], [3.17, 9.55, 16.13], [4.53, 1.62, 17.28], [4.8, 4.79, 7.06], [3.2, 3.2, 8.3], [4.8, 4.8, 9.56], [6.4, 6.4, 10.86], [4.8, 4.8, 12.13], [3.2, 3.19, 13.42], [4.8, 4.79, 14.76], [3.21, 3.21, 15.96], [4.91, 4.81, 17.44], [4.8, 7.99, 7.06], [3.2, 6.39, 8.3], [4.8, 7.99, 9.56], [6.4, 0.0, 10.86], [4.8, 7.99, 12.13], [3.21, 6.41, 13.46], [4.8, 8.03, 14.77], [3.21, 6.41, 16.04], [5.06, 8.02, 17.24], [3.77, 0.88, 31.37], [1.64, 2.48, 31.38], [5.9, 1.69, 30.16], [3.78, 3.27, 30.15], [1.64, 2.48, 28.72], [3.77, 0.88, 28.73], [3.78, 3.28, 27.32], [5.9, 1.68, 27.32], [3.77, 0.88, 25.92], [1.64, 2.48, 25.92], [5.91, 1.68, 24.53], [3.77, 3.28, 24.53], [1.64, 2.46, 23.12], [3.77, 0.88, 23.11], [3.78, 3.28, 21.77], [5.89, 1.7, 21.7], [3.75, 0.85, 20.2], [1.67, 2.54, 20.41], [6.01, 1.69, 18.93], [3.73, 3.32, 18.92], [5.9, 4.08, 31.37], [3.78, 5.68, 31.38], [1.63, 4.88, 30.16], [5.91, 6.47, 30.15], [3.77, 5.68, 28.72], [5.91, 4.08, 28.73], [5.91, 6.48, 27.32], [1.64, 4.88, 27.32], [5.91, 4.08, 25.92], [3.77, 5.68, 25.92], [1.64, 4.88, 24.53], [5.91, 6.48, 24.53], [3.78, 5.68, 23.13], [5.9, 4.07, 23.15], [5.9, 6.49, 21.78], [1.64, 4.88, 21.87], [5.91, 4.07, 20.3], [3.8, 5.69, 20.44], [1.68, 4.94, 19.21], [5.93, 6.51, 18.92], [1.64, 7.27, 31.37], [5.91, 8.87, 31.38], [3.76, 8.08, 30.16], [1.65, 0.07, 30.15], [5.91, 8.88, 28.72], [1.64, 7.28, 28.73], [1.64, 0.08, 27.32], [3.77, 8.08, 27.32], [1.64, 7.28, 25.92], [5.91, 8.88, 25.92], [3.77, 8.08, 24.53], [1.64, 0.08, 24.53], [5.91, 8.89, 23.07], [1.64, 7.29, 23.17], [1.65, 0.11, 21.71], [3.77, 8.08, 21.75], [1.59, 7.25, 20.46], [5.87, 8.91, 20.33], [3.61, 7.94, 18.96], [1.59, 0.04, 18.84]], "largest_force_eV_per_A": 0.028}, "run_times": ["structure search with the learned potential PET-MAD and D3 (114 atoms): 222 s on 16 vCPUs (AMD EPYC).", "r²SCAN+rVV10 relaxation of a slab in our DFT code, 5 runs (54 to 114 atoms): 45 to 372 s each on 16 vCPUs (AMD EPYC, Intel Xeon).", "r²SCAN+rVV10 single point of a slab in our DFT code, 5 runs (54 to 114 atoms): 41 to 723 s each on 16 vCPUs (AMD EPYC, Intel Xeon)."]}